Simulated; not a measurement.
{"formula": "PbTi2O6", "space_group": "C2/m", "property": "point defect", "of": {"defect": "interstitial Ti"}, "method": {"name": "r²SCAN supercell at one k-point, searched from several starting structures in PBEsol, relaxed in VASP, given its energies by single points in our DFT code, corrected for its size, and set against HSE06's band edges", "program": "VASP 6.6.1 for the supercells' structures, with our DFT code for their energies, our DFT code for the band edges and the permittivity, and pydefect 0.10.1 for the correction", "known_error": "This sort of defect wasn't checked systematically, but donors' levels deeper than 0.1 eV were 0.4 eV from measured ones on average, and anion vacancies' 0.6 eV; formation energies were 0.5 eV off for Schottky and Frenkel pairs, nearly all in halides, and a like calculation of neutral oxygen vacancies was 0.8 eV off. All those tests but the oxygen vacancies' had VASP's energies for the supercells, and not our DFT code's. The cells weren't relaxed again in our DFT code, which would usually change the energies only slightly."}, "notes": ["Charges from +4 to +2 were calculated, in a supercell of 72 atoms whose images lie 9.8 Å apart. There, at one mean-value k-point, away from Γ, VASP relaxed seven defect structures with PBEsol, and then, with r²SCAN, the best at each charge that the defect held. A relaxation stops, often at its first step in the second functional, once it is predicted to gain under 4 meV more in the first or 8 meV in the second, and that gain is counted. One that runs out of steps may have up to 50 meV left. The size correction (after Kumagai and Oba) uses a static permittivity of 19 to 50 by axis.", "By these energies the crystal can't form from O₂ at 1000 K and 1 bar (−1.10 eV for O), so, of the growths that its competing phases allow, the one that needs the least of that gas is taken, whether or not it is the best. These energies put the crystal 17 meV per atom above its competing phases of other formulas, which is within the functional's error, so it is taken as level with them, which narrows the chemical potentials' range or fixes them. From its element at 0 K, whatever else that would form, it costs 9.86 eV less.", "Each charge's spin was chosen at a k-point that splits degenerate levels, and in PBEsol unless another came close there, so a higher one may be the true one. Only its likeliest places were calculated, so a lower one may have been missed. Only the nearest neighbours are listed, so longer bonds may be left out.", "The remaining notes are on the crystal's structure and ground state.", "The gap in r²SCAN is typically 20 to 30% too narrow, by our tests."], "caution": "Some of these results are doubtful; see the notes after them.", "structure": {"cell": {"a": 9.827, "b": 3.657, "c": 6.711, "beta": 115.84}, "sites": [["Pb", "2a", 0, 0, 0], ["Ti", "4i", 0.177, 0, 0.6155], ["O", "4i", 0.0156, 0, 0.6932], ["O", "4i", 0.2899, 0, 0.4145], ["O", "4i", 0.3484, 0, 0.8946]], "relaxed_in": "r²SCAN", "starting_structure": "a calculated one, made by putting other elements into a structure from the Materials Project or the Crystallography Open Database and relaxing it with the learned potential PET-OMat"}, "values": {"host_band_gap_eV": 2.22, "stable_charges": [4, 3, 2, 1, 0], "further_charges_may_be_stable": true, "transition_levels": [{"charges": "+4/+3", "above_valence_band_eV": 2.07, "below_conduction_band_eV": 0.15, "kind": "shallow donor"}, {"charges": "+3/+2", "above_valence_band_eV": 2.14, "below_conduction_band_eV": 0.09, "kind": "shallow donor"}, {"charges": "+2/+1", "above_valence_band_eV": 2.19, "below_conduction_band_eV": 0.04, "kind": "shallow donor"}, {"charges": "+1/0", "above_valence_band_eV": 2.21, "below_conduction_band_eV": 0.01, "kind": "shallow donor"}], "formation_energy_with_fermi_level_at_valence_band_top_eV": {"+4": -5.07, "+3": -3.0, "+2": -0.86, "+1": 1.33, "0": 3.54}, "formation_energy_with_fermi_level_in_mid_gap_eV": -0.62, "growth_for_these_energies": {"chemical_potentials_from_elements_at_0_K_eV": {"Ti": -9.86}, "in_equilibrium_with": ["the phases into which the crystal would decompose, in its place", "solid PbO₂ from the Materials Project", "solid TiO₂ from the Materials Project", "solid PbTi₃O₇ from the Materials Project"]}}, "ground_state": {"method": "r²SCAN", "program": "our DFT code", "energy_above_hull_meV_per_atom": 17, "magnetic_order": "none"}, "notes_on_the_results": {"notes": ["Aligned by the mean electrostatic potential, HSE06's valence-band top lies 0.57 eV below r²SCAN's, and its conduction-band bottom 0.27 eV above r²SCAN's, whose gap is 1.38 eV with the supercell's settings. These values leave out spin–orbit coupling, which widens the ground state's gap by 0.02 eV. Unless it is said below, a deep level stays put while those edges move, so its depth changes by that edge's shift.", "The formation energies and levels are from single points in our DFT code with r²SCAN, at the same k-point, on the structures that VASP relaxed: the perfect cell's and the defect's at a charge of +4. The elements' energies are our DFT code's too, as the chemical potentials are. The structures, the spins, the orbitals that decide which states count and the band masses are VASP's. So are r²SCAN's own gap and band edges above.", "The level (+4/+3) is shallow: no deeper state of its electron was found by a search that began in PBEsol, and a hydrogen-like model with a calculated band mass of 0.67 free-electron masses binds it by roughly 0.15 eV. The level (+3/+2) is shallow: no deeper state of its electron was found by a search that began in PBEsol, and a hydrogen-like model with a calculated band mass of 0.67 free-electron masses binds it by roughly 0.086 eV. The level (+2/+1) is shallow: no supercell had that charge, and a hydrogen-like model with a calculated band mass of 0.67 free-electron masses binds it by roughly 0.038 eV. The level (+1/0) is shallow: no supercell had that charge, and a hydrogen-like model with a calculated band mass of 0.67 free-electron masses binds it by under 0.01 eV.", "At a charge of +4, it has 6 O at 1.88 to 2.24 Å.", "Where Ti has a partly filled d or f shell, its levels are less sure, since r²SCAN misplaces such a shell. No run was made at a charge of +1 and 0, so a deeper state there isn't ruled out. No run was made at a negative charge, since the search stops where PBEsol shows no level of the defect's own for more electrons, so such a state isn't ruled out.", "With the Fermi level less than 1.27 eV above the valence-band top its energy is below zero, so it would form until it had pushed the Fermi level back."]}, "run_times": {"this_property": ["Our DFT code, r²SCAN single point, 3 runs: from 9 s (9 atoms, 100 k-points) to 18 s (73 atoms, 1 k-point, charged cell) on 4 vCPUs (Intel Xeon), summing to 43 s.", "Our DFT code, HSE06 single point with band energies (9 atoms, 144 k-points, bands at 1 k-point): 53 s on 16 vCPUs (AMD EPYC).", "Our DFT code, r²SCAN single point with band energies (9 atoms, 225 k-points, bands at 4 k-points): 12 s on 4 vCPUs (AMD EPYC).", "Our DFT code, r²SCAN DFPT Γ-point phonons, permittivity and Born charges with their ground state (9 atoms, 144 k-points, further k-points of its own for the field's response): 31 s on 16 vCPUs (AMD EPYC).", "pydefect, finite-size charge corrections, 8 runs: 2 to 3 s each on 4 vCPUs (Intel Xeon), summing to 17 s.", "Its runs, timed or not, include those on the perfect crystal, and any on an element, but not those behind its hull of competing phases."]}}